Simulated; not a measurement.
{"formula": "La2LuSbO7", "space_group": "Imma", "property": "relaxed structure and formation energy", "method": {"name": "r²SCAN", "program": "dft", "known_error": "On oxides and halides in our tests, it missed measured formation enthalpies by 0.07 eV per atom and volumes by 1% on average. Its competing phases and elements may have used any of our builds. Put on one zero, their energies agreed within 0.13 meV per atom in nine of ten, but about one magnetic run in fifty ended in another state."}, "notes": ["A learned potential took the relaxation's first steps, and DFT finished it. No distortion of lower symmetry was looked for, except any that an order of spins or orbitals brings, so the crystal may be unstable against one.", "The values with spin–orbit coupling rest on a further run, with no atom moved. All the others leave it out.", "The hull is built from a list of measured and predicted phases of these elements, in the same method. Most of those were relaxed by a learned potential and then loosely by DFT, which in a few left the potential's cell as it was.", "A label such as La1 counts that element's sites, in the structure's order.", "Our list of phases has no other structure of this formula, so none was compared.", "The gap in r²SCAN is typically 20 to 30% too narrow, by our tests.", "With spin–orbit coupling a gap in r²SCAN is usually too narrow, so it needn't be nearer the real one than the gap without."], "structure": {"cell": {"a": 7.62, "b": 7.686, "c": 10.808}, "sites": [["La", "4a", 0, 0, 0], ["La", "4c", 0.25, 0.25, 0.25], ["Lu", "4d", 0.25, 0.25, 0.75], ["Sb", "4b", 0, 0, 0.5], ["O", "4e", 0, 0.25, 0.1291], ["O", "4e", 0, 0.25, 0.4392], ["O", "4e", 0, 0.25, 0.8522], ["O", "16j", 0.1904, 0.0295, 0.6234]], "relaxed_in": "r²SCAN", "before_relaxation": {"source": "a guess, made by putting other elements into another crystal's structure, and relaxing or resizing it with learned potentials", "space_group": "Imma", "cell": {"a": 7.61, "b": 7.679, "c": 10.796}, "sites": [["La", "4a", 0, 0, 0], ["La", "4c", 0.25, 0.25, 0.25], ["Lu", "4d", 0.25, 0.25, 0.75], ["Sb", "4b", 0, 0, 0.5], ["O", "4e", 0, 0.25, 0.1291], ["O", "4e", 0, 0.25, 0.4385], ["O", "4e", 0, 0.25, 0.8518], ["O", "16j", 0.1912, 0.0293, 0.6232]]}}, "values": {"formation_energy_eV_per_atom": -3.197, "energy_above_hull_meV_per_atom": 0, "cohesive_energy_eV_per_atom": 6.34, "band_gap_eV": 3.16, "gap_is_direct": false, "least_direct_gap_eV": 3.28, "density_g_per_cm3": 7.2, "volume_Å3_per_atom": 14.39, "magnetic_order": "none", "formation_energy_with_spin_orbit_eV_per_atom": -3.193, "band_gap_with_spin_orbit_eV": 3.04, "least_direct_gap_with_spin_orbit_eV": 3.11, "dimensions_of_bonding": 3, "is_polar": false, "nearest_neighbours_Å": {"Sb–O": 1.98, "Lu–O": 2.2, "La–O": 2.31}, "neighbours": {"La1 and La2": "8 O at 2.31 to 2.79 Å", "Lu": "6 O (2 at 2.20 and 4 at 2.23 Å) [LuO₆ octahedron, angles 81 to 99°]", "Sb": "6 O (4 at 1.98 and 2 at 2.03 Å) [SbO₆ octahedron, angles 84 to 96°]", "O1": "4 La (2 at 2.31 and 2 at 2.37 Å)", "O2": "2 Sb at 2.03 Å (142° apart) and 2 La at 2.79 Å", "O3": "2 Lu at 2.20 Å (120° apart) and 2 La at 2.50 Å", "O4": "1 Sb at 1.98 Å, 1 Lu at 2.23 Å and 2 La at 2.59 and 2.72 Å"}, "shortest_distances_of_other_pairs_Å": {"La–La": 3.81, "La–Sb": 3.81, "Lu–Lu": 3.81, "La–Lu": 3.82, "Lu–Sb": 3.82, "Sb–Sb": 3.84}, "lowest_mixture_of_other_formulas": [{"formula": "La3SbO7", "space_group": "Cmcm", "share_of_atoms": 0.667, "formation_energy_eV_per_atom": -3.158, "structure_is_from": "the Materials Project"}, {"formula": "Lu3SbO7", "space_group": "C222_1", "share_of_atoms": 0.333, "formation_energy_eV_per_atom": -3.2, "structure_is_from": "the Materials Project"}], "energy_above_that_mixture_meV_per_atom": -25}, "notes_on_the_results": {"notes": ["Through its 8 O, La1 shares edges with 6 La, 4 Lu and 2 Sb. Through its 8 O, La2 shares edges with 6 La, 2 Lu and 4 Sb. Through its 6 O, Lu shares edges with 6 La, and corners with 2 Lu (Lu–O–Lu 120°) and 4 Sb. Through its 6 O, Sb shares edges with 6 La, and corners with 4 Lu and 2 Sb (Sb–O–Sb 142°).", "The formation energy is relative to double hcp La, hcp Lu (ferromagnetic in r²SCAN, unlike the real metal; the moments lower that metal by about 25 meV per Lu atom), rhombohedral Sb and O₂ molecules.", "The relaxed crystal is itself among the listed phases, one built by analogy with a form of Gd₂CrSbO₇.", "No moments survive from a start with parallel spins.", "The band gap is indirect, from the zone-boundary point k = (0, 0, 1) to Γ. The least direct gap lies at Γ. Here k is in the reciprocal axes of the conventional cell."]}, "run_times": {"relaxation_and_ground_state": ["The learned potential PET-MAD, first guess at the structure, which DFT may not use (22 atoms): 9 s on 4 vCPUs (AMD EPYC).", "r²SCAN single point, 3 runs (22 atoms): from 31 s (3×3×3 k-mesh, spin-polarised) to 40 s (5×5×5 k-mesh) on 4 vCPUs (Intel Xeon), summing to 1.7 min.", "r²SCAN relaxation (22 atoms, 3×3×3 k-mesh, 5 steps): 41 s on 4 vCPUs (Intel Xeon).", "r²SCAN single point with band energies (22 atoms, 3×3×3 k-mesh, bands at 55 k-points): 16 s on 16 vCPUs (Intel Xeon).", "r²SCAN single point with band energies (22 atoms, 3×3×3 k-mesh, bands at 8 k-points): 19 s on 4 vCPUs (Intel Xeon).", "r²SCAN+SOC single point with band energies, 2 runs (22 atoms, 3×3×3 k-mesh): 32 s (with a search for the band edges over many further k-points) and 37 s (bands at 11 k-points) on 16 vCPUs (Intel Xeon).", "Together these used 34 vCPU-minutes."]}}